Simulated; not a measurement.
{"formula": "TiRh", "space_group": "P4/mmm", "property": "relaxed structure and ground state", "method": {"name": "B3LYP", "program": "dft", "in_general": "The crystal is relaxed with density functional theory in a plane-wave PAW code, using B3LYP, a hybrid functional that was fitted to molecules, with a fifth of exact exchange, with spin. DFT starts from a learned potential's guess (PET-MAD or PET-OMat) where that lies near the starting structure, and from the starting structure too where the guess goes far. A few collinear magnetic orders are tried wherever a moment survives, and the relaxation keeps the starting symmetry unless such an order lowers it. All this is at 0 K, for perfectly ordered crystals, without zero-point energy, spin–orbit coupling, a Hubbard U or long-range dispersion forces. Here r²SCAN relaxes each crystal first and searches its magnetic orders. B3LYP then relaxes it again on a coarser k-mesh, and its energy is corrected to the usual mesh by the change that r²SCAN shows between the two. In HSE06, where we tested it, that leaves an error of about 2 meV per atom in an insulator, and up to 20 in a metal. Where both functionals give a crystal no moments and a gap of over 0.15 eV, and r²SCAN shows that the coarser mesh displaces its structure, that is corrected in the same way."}, "notes": ["B3LYP began from r²SCAN's result, and ran on a coarser k-mesh. Its energy is corrected to the usual mesh by the change that r²SCAN shows between the two, which in a metal leaves it uncertain by 5 to 20 meV per atom."], "values": {"volume_Å3_per_atom": 15.11, "density_g_per_cm3": 8.28, "band_gap_eV": 0.0, "magnetic_order": "antiferromagnetic", "net_spin_moment_μB_per_formula_unit": 0.0, "largest_atomic_spin_moment_μB": 0.25}, "structure": {"cell": {"a": 2.954, "c": 3.464}, "sites": [["Ti", "1a", 0, 0, 0], ["Rh", "1d", 0.5, 0.5, 0.5]], "relaxed_in": "B3LYP", "starting_structure": "a calculated one from the Materials Project", "before_relaxation": {"space_group": "P4/mmm", "cell": {"a": 2.941, "c": 3.411}, "sites": [["Ti", "1a", 0, 0, 0], ["Rh", "1d", 0.5, 0.5, 0.5]]}}, "notes_on_the_results": {"notes": ["Relaxed TiRh: space group P4/mmm, 2 atoms in the primitive cell, 15.11 Å³ per atom, 8.28 g/cm³", "Neighbours: Ti has 8 Rh at 2.71 Å and 6 Ti (4 at 2.95 and 2 at 3.46 Å). Rh has 8 Ti at 2.71 Å and 4 Rh at 2.95 Å [cuboctahedron].", "Formation energy: −0.905 eV per atom, from hcp Ti (space group P6_3/mmc) and fcc Rh (space group Fm-3m).", "Magnetism: undecided, since the lowest states are too close to rank with confidence. The results here are for one of them, which is antiferromagnetic, with no net moment. That doubt is from r²SCAN's search. Spins are parallel out to 2.95 Å, and opposed in all of the Ti–Ti pairs at 3.46 Å and in none at 4.18 Å. The spins form alternating (001) layers, 3.5 Å apart. The moments within atomic spheres, whose radii are about 0.4 of each atom's shortest bond and so grow with it, are Ti ±0.25 μB. This order is the lowest that a search in r²SCAN found from seven collinear starts. In r²SCAN itself, the best order with opposed spins lies 2.3 meV per Ti below parallel spins.", "r²SCAN had relaxed the crystal to 14.72 Å³ per atom.", "Band gap (B3LYP): none, so it is a metal."]}, "run_times": {"this_calculation": ["r²SCAN single point, 14 runs: from 3 s (2 atoms, 288 k-points, spin-polarised) to 22 s (4 atoms, 3,388 k-points, spin-polarised) on 4 vCPUs, summing to 1.9 min.", "r²SCAN relaxation, 3 runs (5 steps): from 8 s (2 atoms, 2,880 k-points) to 33 s (4 atoms, 3,388 k-points, spin-polarised) on 4 vCPUs, summing to 54 s.", "r²SCAN relaxation, 2 runs (2 atoms, 6,776 k-points, spin-polarised, 4 steps): 9 to 13 s each on 16 vCPUs (Intel Xeon).", "B3LYP single point, 2 runs: 75 s (2 atoms, 2,028 k-points) and 11 min (4 atoms, 1,014 k-points, spin-polarised) on 16 vCPUs.", "B3LYP relaxation, 2 runs (6 steps): 5.5 min (2 atoms, 2,028 k-points) and 15 min (4 atoms, 1,014 k-points, spin-polarised) on 16 vCPUs (AMD EPYC).", "Together these used 8.9 vCPU-hours."]}}